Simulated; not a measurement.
{"formula": "Na3Sc3RuO8", "space_group": "R-3m", "property": "relaxed structure and formation energy", "method": {"name": "r²SCAN", "program": "dft", "known_error": "On oxides and halides in our tests, it missed measured formation enthalpies by 0.07 eV per atom and volumes by 1% on average. Its competing phases and elements may have used any of our builds. Put on one zero, their energies agreed within 0.13 meV per atom in nine of ten, but about one magnetic run in fifty ended in another state."}, "notes": ["A learned potential took the relaxation's first steps, and DFT finished it. No distortion of lower symmetry was looked for, except any that an order of spins or orbitals brings, so the crystal may be unstable against one.", "The hull is built from a list of measured and predicted phases of these elements, in the same method. Most of those were relaxed by a learned potential and then loosely by DFT, which in a few left the potential's cell as it was.", "In our tests the cohesive energies of 22 transition metals missed by 0.4 eV per atom on average, and a compound carries its elements' errors in proportion.", "A label such as O1 counts that element's sites, in the structure's order.", "The formation energy is relative to bcc Na, hcp Sc (ferromagnetic in r²SCAN, unlike the real metal; the moments lower that metal by about 40 meV per Sc atom), hcp Ru and O₂ molecules.", "Our list of phases has no other structure of this formula, so none was compared.", "Its gap is called direct or indirect in the zone of the magnetic cell, which is twice as large as the crystal's primitive cell and folds its bands.", "The calculation leaves out spin–orbit coupling, which is strong on Ru, and can change or remove the moments, and with them the order and any gap.", "r²SCAN can choose the wrong magnetic order, or give one to a crystal that really has none."], "caution": "Some of these results are doubtful; see the notes after them.", "structure": {"cell": {"a": 6.248, "c": 16.269}, "sites": [["Na", "9d", 0.5, 0, 0.5], ["Sc", "9e", 0.5, 0, 0], ["Ru", "3a", 0, 0, 0], ["O", "6c", 0, 0, 0.266], ["O", "18h", 0.1599, 0.8401, 0.0654]], "relaxed_in": "r²SCAN", "before_relaxation": {"source": "a calculated one from the Alexandria database", "space_group": "R-3m", "cell": {"a": 6.289, "c": 16.565}, "sites": [["Na", "9d", 0.5, 0, 0.5], ["Sc", "9e", 0.5, 0, 0], ["Ru", "3a", 0, 0, 0], ["O", "6c", 0, 0, 0.2667], ["O", "18h", 0.1603, 0.8397, 0.0656]]}}, "values": {"formation_energy_eV_per_atom": -2.708, "energy_above_hull_meV_per_atom": 22, "cohesive_energy_eV_per_atom": 5.66, "band_gap_eV": 0.53, "gap_is_direct": false, "least_direct_gap_eV": 0.6, "density_g_per_cm3": 3.92, "volume_Å3_per_atom": 12.22, "magnetic_order": "antiferromagnetic", "kind_of_order_is_decided_in_this_method": true, "net_moment_μB_per_formula_unit": 0.0, "dimensions_of_bonding": 3, "is_polar": false, "nearest_neighbours_Å": {"Ru–O": 2.03, "Sc–O": 2.11, "Na–O": 2.42}, "neighbours": {"Na": "6 O at 2.42 Å [NaO₆ octahedron, angles 77 to 103°]", "Sc": "6 O (2 at 2.11 and 4 at 2.13 Å) [ScO₆ octahedron, angles 80 to 100°]", "Ru": "6 O at 2.03 Å [RuO₆ octahedron, angles 85 to 95°]", "O1": "3 Sc at 2.11 Å and 3 Na at 2.42 Å", "O2": "1 Ru at 2.03 Å, 2 Sc at 2.13 Å and 2 Na at 2.42 Å"}, "shortest_distances_of_other_pairs_Å": {"Na–Na": 3.12, "Sc–Sc": 3.12, "Sc–Ru": 3.12, "Na–Sc": 3.26, "Na–Ru": 3.26}, "lowest_mixture_of_other_formulas": [{"formula": "NaScO2", "space_group": "R-3m", "share_of_atoms": 0.8, "formation_energy_eV_per_atom": -3.114, "structure_is_from": "the Materials Project"}, {"formula": "RuO2", "space_group": "P4_2/mnm", "share_of_atoms": 0.2, "formation_energy_eV_per_atom": -1.193, "structure_is_from": "the Materials Project"}], "energy_above_that_mixture_meV_per_atom": 22}, "notes_on_the_results": {"notes": ["Through its 6 O, Na shares edges with 4 Na, 4 Sc and 2 Ru, and corners with 6 Sc. Through its 6 O, Sc shares edges with 4 Na, 4 Sc and 2 Ru, and corners with 6 Na. Through its 6 O, Ru shares edges with 6 Na and 6 Sc.", "In its magnetic order, a distortion strains the crystal by up to 0.4% and shifts atoms by up to 0.03 Å, which is averaged out in the structure that is given. Before that averaging, Ru has 6 O (2 at 1.99 and 4 at 2.05 Å).", "Without a U, the gap in r²SCAN of a compound with moments on an open d shell can be several times too narrow."]}, "run_times": {"relaxation_and_ground_state": ["The learned potential PET-MAD, first guess at the structure, which DFT may not use (15 atoms): 14 s on 4 vCPUs (Intel Xeon).", "r²SCAN single point, 7 runs (15 atoms): from 9 s (100 k-points, light settings) to 32 s (4×4×4 k-mesh, spin-polarised, light settings) on 4 vCPUs (Intel Xeon), summing to 2.1 min.", "r²SCAN single point, 8 runs (spin-polarised): from 8 s (30 atoms, 50 k-points, light settings) to 88 s (30 atoms, 96 k-points) on 16 vCPUs (Intel Xeon), summing to 4.7 min.", "r²SCAN relaxation, 4 runs (spin-polarised): from 18 s (15 atoms, 100 k-points, 5 steps) to 2.5 min (30 atoms, 60 k-points, 9 steps) on 16 vCPUs (Intel Xeon), summing to 3.8 min.", "r²SCAN single point with band energies, 2 runs (30 atoms, 96 k-points, spin-polarised): 57 s (bands at 39 k-points) and 69 s (bands at 116 k-points) on 16 vCPUs.", "Together these used 3.0 vCPU-hours."]}}